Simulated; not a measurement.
{"formula": "Mg5Pt4Au", "space_group": "P4/mmm", "property": "relaxed structure and formation energy", "method": {"name": "r²SCAN", "program": "our DFT code", "known_error": "On alloys and other crystals with few anions or none in our tests, it missed measured formation enthalpies by 0.05 eV per atom and volumes by 1.5% on average. Its competing phases and elements may have used any of our builds. Put on one zero, their energies agreed within 0.13 meV per atom in nine of ten, but about one magnetic run in fifty ended in another state."}, "notes": ["A learned potential took the relaxation's first steps, and DFT finished it. No distortion of lower symmetry was looked for, except any that an order of spins or orbitals brings, so the crystal may be unstable against one.", "The values with spin–orbit coupling rest on a further run, with no atom moved. All the others leave it out. In our tests on six compounds, our DFT code and VASP differed by 0.01 eV per atom on average in the coupling's effect on the formation energy.", "The hull is built from a list of measured and predicted phases of these elements, in the same method. Most of those were relaxed by a learned potential and then loosely by DFT, which in a few left the potential's cell as it was.", "In our tests the cohesive energies of 22 transition metals missed by 0.4 eV per atom on average, and a compound carries its elements' errors in proportion.", "The states at the Fermi level are averaged over about 0.1 eV.", "A label such as Mg1 counts that element's sites, in the structure's order.", "The formation energy is relative to hcp Mg, fcc Pt and fcc Au.", "Our list of phases has no other structure of this formula, so none was compared."], "values": {"formation_energy_eV_per_atom": -0.846, "energy_above_hull_meV_per_atom": 5, "cohesive_energy_eV_per_atom": 4.32, "band_gap_eV": 0.0, "states_at_fermi_level_per_eV_per_atom": 0.22, "unenhanced_sommerfeld_coefficient_mJ_per_K2_per_mol_of_atoms": 0.51, "density_g_per_cm3": 11.52, "volume_Å3_per_atom": 15.84, "magnetic_order": "none", "formation_energy_with_spin_orbit_eV_per_atom": -0.817, "band_gap_with_spin_orbit_eV": 0.0, "states_at_fermi_level_with_spin_orbit_per_eV_per_atom": 0.22, "dimensions_of_bonding": 3, "is_polar": false, "nearest_neighbours_Å": {"Mg–Pt": 2.71, "Mg–Au": 2.85}, "neighbours": {"Mg1": "8 Pt at 2.74 Å and 4 Mg at 3.01 Å", "Mg2": "8 Pt (4 at 2.73 and 4 at 2.75 Å) and 4 Mg at 3.01 Å", "Mg3": "4 Pt at 2.71 Å, 4 Au at 2.85 Å and 4 Mg at 3.01 Å", "Pt1": "8 Mg (4 at 2.73 and 4 at 2.74 Å) and 4 Pt at 3.01 Å", "Pt2": "8 Mg (4 at 2.71 and 4 at 2.75 Å) and 4 Pt at 3.01 Å", "Au": "8 Mg at 2.85 Å and 4 Au at 3.01 Å [cuboctahedron]"}, "shortest_distances_of_other_pairs_Å": {"Pt–Au": 3.58}, "lowest_mixture_of_other_formulas": [{"formula": "MgPt", "space_group": "P4/mmm", "share_of_atoms": 0.8, "formation_energy_eV_per_atom": -0.912, "structure_is_by_analogy": true}, {"formula": "MgAu", "space_group": "Pm-3m", "share_of_atoms": 0.2, "formation_energy_eV_per_atom": -0.61, "structure_is_from": "the Materials Project"}], "energy_above_that_mixture_meV_per_atom": 5}, "structure": {"cell": {"a": 3.009, "c": 17.495}, "sites": [["Mg", "1a", 0, 0, 0], ["Mg", "2g", 0, 0, 0.1959], ["Mg", "2g", 0, 0, 0.3912], ["Pt", "2h", 0.5, 0.5, 0.0982], ["Pt", "2h", 0.5, 0.5, 0.2951], ["Au", "1d", 0.5, 0.5, 0.5]], "relaxed_in": "r²SCAN", "before_relaxation": {"source": "a calculated one from the Alexandria database", "space_group": "P4/mmm", "cell": {"a": 3.002, "c": 18.069}, "sites": [["Mg", "1a", 0, 0, 0], ["Mg", "2g", 0, 0, 0.1961], ["Mg", "2g", 0, 0, 0.391], ["Pt", "2h", 0.5, 0.5, 0.0983], ["Pt", "2h", 0.5, 0.5, 0.2953], ["Au", "1d", 0.5, 0.5, 0.5]]}}, "notes_on_the_results": {"notes": ["The relaxed crystal is itself among the listed phases, one from Alexandria.", "No lower state came from starting with parallel spins."]}, "run_times": {"relaxation_and_ground_state": ["The learned potential PET-MAD, first guess at the structure, which DFT may not use (10 atoms): 11 s on 4 vCPUs (Intel Xeon).", "Our DFT code, r²SCAN single point, 5 runs (10 atoms): from 9 s (64 k-points, spin-polarised) to 19 s (512 k-points) on 4 vCPUs (AMD EPYC), summing to 67 s.", "Our DFT code, r²SCAN relaxation, 2 runs (10 atoms): 8 s (288 k-points, 5 steps) and 11 s (512 k-points, 4 steps) on 16 vCPUs.", "Our DFT code, r²SCAN single point with band energies (10 atoms, 324 k-points, bands at 155 k-points): 9 s on 16 vCPUs (AMD EPYC).", "Our DFT code, r²SCAN single point with density of states (10 atoms, 162 k-points, 1,296-point k-mesh for the density of states): 16 s on 4 vCPUs (AMD EPYC).", "Our DFT code, r²SCAN+SOC single point with density of states (10 atoms, 162 k-points, 1,296-point k-mesh for the density of states): 28 s on 16 vCPUs (AMD EPYC).", "Together these used 21 vCPU-minutes."]}}